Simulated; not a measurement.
{"formula": "TlFeBr2F", "space_group": "P4/mmm", "property": "magnetic ground state among collinear orders", "method": {"name": "r²SCAN+U (U = 2.5 eV on Fe)", "program": "dft", "known_error": "On oxides and halides with a U in our tests, it told rightly whether a magnet has a net moment or is an antiferromagnet in 158 of 184, missed measured ordered moments by 0.3 μB on average, and gave an order to 10 of 11 that really have none. Its competing phases and elements may have used any of our builds. Put on one zero, their energies agreed within 0.13 meV per atom in nine of ten, but about one magnetic run in fifty ended in another state."}, "notes": ["The moments are spins alone, and a site's is that within a sphere whose radius is about 0.4 of its atom's shortest bond.", "The values with spin–orbit coupling rest on a further run, with no atom moved and the spins started along c. All the others leave it out.", "In our tests on five chlorides and bromides, the gap in r²SCAN with a U was up to 1.5 eV too narrow. We have tested no fluoride, whose gap may be several eV too narrow.", "With spin–orbit coupling a gap in r²SCAN+U is usually too narrow, so it needn't be nearer the real one than the gap without."], "caution": "Some of these results are doubtful; see the notes after them.", "structure": {"cell": {"a": 5.46, "c": 3.95}, "sites": [["Tl", "1a", 0, 0, 0], ["Fe", "1d", 0.5, 0.5, 0.5], ["Br", "2e", 0, 0.5, 0.5], ["F", "1c", 0.5, 0.5, 0]], "relaxed_in": "r²SCAN+U (U = 2.5 eV on Fe)", "starting_structure": "a calculated one from the Alexandria database"}, "values": {"magnetic_order": "antiferromagnetic", "kind_of_order_is_decided_in_this_method": true, "net_moment_μB_per_formula_unit": 0.0, "site_moments_μB": {"Fe": [3.36, -3.36]}, "with_spin_orbit": {"sizes_of_spin_moments_μB": {"Fe": 3.36}}, "without_it_on_the_same_k_points": {"sizes_of_spin_moments_μB": {"Fe": 3.36}}, "list_of_orders": [{"order": "the ground state's order (spins opposed in all of the Fe–Fe pairs at 3.96 Å and all at 5.47 Å)", "energy_meV_per_magnetic_atom": -49}, {"order": "spins opposed in all of the Fe–Fe pairs at 3.96 Å and half at 5.47 Å", "energy_meV_per_magnetic_atom": -35}, {"order": "spins opposed in none of the Fe–Fe pairs at 3.96 Å and all at 5.47 Å", "energy_meV_per_magnetic_atom": -35}, {"order": "spins opposed in none of the Fe–Fe pairs at 3.96 Å and half at 5.47 Å", "energy_meV_per_magnetic_atom": -18.6}, {"order": "parallel spins", "energy_meV_per_magnetic_atom": 0}]}, "ground_state": {"method": "r²SCAN+U", "program": "dft", "energy_above_hull_meV_per_atom": 15}, "notes_on_the_results": {"notes": ["By their coarse meshes of k-points, the list's energies can be several meV off.", "Spins are opposed in all of the Fe–Fe pairs at 3.95 Å and in all at 5.46 Å. The spins form alternating (111) layers, 2.8 Å apart. The pairs that Br or F bridges at over 140° are Fe–F–Fe at 3.95 Å (180°), all opposed; and Fe–Br–Fe at 5.46 Å (180°), all opposed.", "This is the lowest state found from seven collinear starts. The list's distances and energies, per Fe, are from rougher runs with fewer k-points, on the structure relaxed from parallel spins. With the two compared states relaxed and with the full k-points, this state lies 49 meV per Fe below parallel spins. The list leaves out further states, from −18.3 up.", "The electrons with a U may settle in several states, and this is the lowest that a search found in this cell."]}}